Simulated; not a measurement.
{"material": "CuPd(110) on TaN-ended TaN(0001) (ε-TaN structure)", "family": "metal films on conducting carbides and nitrides", "design": {"metal": "CuPd(110)", "substrate": "epsilon-TaN(0001):TaN"}, "interface": "CuPd(110) on TaN-ended TaN(0001) (ε-TaN structure)", "metal_structure": "caesium chloride", "model": "A clean film on a clean face, at 0 K. It is strained to a common cell with at least six of its atoms to a layer, and never to a smaller one or a multiple of that, even where the two lattices match, so it usually meets the face at many different sites. The work of adhesion is the work to part them, or twice the metal's surface energy if that is less. The contact angle follows from it by the Young–Dupré equation.", "method": "r²SCAN+rVV10 with PAW at 450 eV, in the DFT code. The learned potential PET-MAD searched for the face's reconstruction and the film's placing, and DFT relaxed the lowest that it found, with the ceramic's lower half held and the film's outer layers rigid. There is no dipole correction. Each material's crystal and surface energy, and an insulator's band edges, were calculated once beforehand, and aren't among this design's timed runs.", "check_against_measurements": {"summary": "The work of adhesion was compared with published wetting, mostly read at second hand (Samsonov 1980, Xiao 1996, Nicholas 1998, Frage 2002, and others). Nearly all is of liquid drops, whose works were divided by 0.78, the median ratio of the liquids' measured tensions to the calculated surface energies. Only six pairs on these crystals were scored, too few for a verdict. Changes between Ag, Cu, Co and Ni on TiN were 0.89 J/m² off, against 1.68 for predicting none. The one change of substrate was 2.7 J/m² off, against a single doubtful angle for Co on ZrN, so the least change is supported only for a change of metal. On TiN and TiC, Ag, Cu, Co and Sn came out 0.5 to 1.2 J/m² too high. Pairs that reacted in the laboratory or were disputed were left out, though some are allowed here, such as Co on TiC. The angle was not scored, and the height is unchecked. Those six are all on the rock salt structure. Two that were found later, Cu on Mo₂C and Ag on Ti₂SnC, were missed by 0.1 and 0.2 J/m². The second was calculated to wet fully, so its value is just twice silver's surface energy. The other structures are unchecked, as are films of Sb, Bi and compounds.", "properties": {"work of adhesion": {"bar": "missed, with an error in a change of 1.30 J/m² where at most 0.45 was allowed, on 4 independent changes where 8 were needed", "least_change_taken_as_resolved": "1.5 J/m²"}}}, "warnings": ["This face's ending names its highest atoms, or an ionic crystal's highest cation, which needn't make up its whole outer plane.", "The film is perfectly ordered, and none of its elements is let gather at a face. Its contact angle is only formal."], "work_of_adhesion_J_per_m2": 2.35, "work_to_part_J_per_m2": 2.35, "work_to_part_before_sides_relax_J_per_m2": 2.77, "work_to_part_by_PET_MAD_J_per_m2": 1.76, "given_back_as_sides_relax_J_per_m2": {"film": 0.26, "ceramic": 0.16}, "contact_angle_degrees": 78, "metal_surface_energy_J_per_m2": 1.95, "ceramic_surface_energy_mean_of_both_faces_J_per_m2": 3.96, "first_layer_above_highest_ceramic_atom_angstrom": 2.04, "first_layer_to_nearest_ceramic_atom": {"Cu–Ta": {"least_angstrom": 2.48, "mean_angstrom": 2.81, "film_atoms": 11, "film_atoms_near_the_least": 6, "near_means_within_angstrom": 0.35}, "Cu–N": {"least_angstrom": 1.98, "mean_angstrom": 2.29, "film_atoms": 11, "film_atoms_near_the_least": 8, "near_means_within_angstrom": 0.35}, "Pd–Ta": {"least_angstrom": 2.49, "mean_angstrom": 2.91, "film_atoms": 11, "film_atoms_near_the_least": 5, "near_means_within_angstrom": 0.35}, "Pd–N": {"least_angstrom": 2.13, "mean_angstrom": 2.27, "film_atoms": 11, "film_atoms_near_the_least": 10, "near_means_within_angstrom": 0.35}}, "in_the_top_angstrom_of_a_cell_of_the_bare_face": "1 Ta and 3 N", "area_angstrom2": 139.9, "film_principal_strains": [0.0441, -0.0208], "angle_as_laid_between_film_shortest_in_plane_bond_and_face_shortest_repeat_degrees": 0.0, "k_mesh": [5, 1, 1], "crystals": ["TaN is indexed in P-62m, with a = 5.189 Å, c = 2.904 Å, as DFT relaxed it. It started from the Crystallography Open Database's entry 2106407, which PET-MAD relaxed first.", "CuPd is indexed in Pm-3m, with a = 2.966 Å, as DFT relaxed it. It started from the Crystallography Open Database's entry 9008813, which PET-MAD relaxed first."], "structure_relaxed_by_PET_MAD": {"cell_angstrom": [[5.189, 0.0, 0.0], [0.0, 26.963, 0.0], [0.0, 0.0, 26.609]], "elements": ["Ta", "Ta", "Ta", "Ta", "Ta", "Ta", "N", "N", "N", "N", "N", "N", "N", "N", "N", "N", "N", "N", "N", "N", "N", "N", "N", "N", "Ta", "Ta", "Ta", "Ta", "Ta", "Ta", "Ta", "Ta", "Ta", "Ta", "Ta", "Ta", "Ta", "Ta", "Ta", "Ta", "Ta", "Ta", "N", "N", "N", "N", "N", "N", "N", "N", "N", "N", "N", "N", "N", "N", "N", "N", "N", "N", "Ta", "Ta", "Ta", "Ta", "Ta", "Ta", "Ta", "Ta", "Ta", "Ta", "Ta", "Ta", "Ta", "Ta", "Ta", "Ta", "Ta", "Ta", "N", "N", "N", "N", "N", "N", "N", "N", "N", "N", "N", "N", "N", "N", "N", "N", "N", "N", "Ta", "Ta", "Ta", "Ta", "Ta", "Ta", "Ta", "Ta", "Ta", "Ta", "Ta", "Ta", "Pd", "Pd", "Pd", "Pd", "Pd", "Pd", "Pd", "Pd", "Pd", "Pd", "Pd", "Cu", "Cu", "Cu", "Cu", "Cu", "Cu", "Cu", "Cu", "Cu", "Cu", "Cu", "Pd", "Pd", "Pd", "Pd", "Pd", "Pd", "Pd", "Pd", "Pd", "Pd", "Pd", "Cu", "Cu", "Cu", "Cu", "Cu", "Cu", "Cu", "Cu", "Cu", "Cu", "Cu", "Pd", "Pd", "Pd", "Pd", "Pd", "Pd", "Pd", "Pd", "Pd", "Pd", "Pd", "Cu", "Cu", "Cu", "Cu", "Cu", "Cu", "Cu", "Cu", "Cu", "Cu", "Cu", "Pd", "Pd", "Pd", "Pd", "Pd", "Pd", "Pd", "Pd", "Pd", "Pd", "Pd", "Cu", "Cu", "Cu", "Cu", "Cu", "Cu", "Cu", "Cu", "Cu", "Cu", "Cu"], "positions_angstrom": [[5.204, 18.023, 12.72], [2.624, 22.387, 12.724], [5.181, 8.991, 12.735], [2.551, 13.468, 12.765], [5.213, 0.042, 12.75], [2.588, 4.492, 12.693], [1.996, 17.986, 12.656], [4.575, 22.516, 12.64], [1.965, 8.958, 12.647], [4.511, 13.492, 12.63], [1.982, -0.04, 12.622], [4.543, 4.462, 12.658], [1.626, 15.194, 12.629], [4.168, 19.725, 12.656], [1.611, 6.187, 12.643], [4.173, 10.689, 12.641], [1.691, 24.099, 12.62], [4.162, 1.693, 12.626], [4.234, 16.306, 12.621], [1.552, 20.736, 12.66], [4.218, 7.27, 12.64], [1.573, 11.753, 12.649], [4.288, 25.3, 12.605], [1.585, 2.798, 12.623], [5.194, 14.989, 11.328], [2.577, 19.478, 11.326], [5.191, 5.98, 11.331], [2.577, 10.471, 11.327], [5.226, 23.968, 11.332], [2.578, 1.491, 11.328], [2.602, 16.492, 11.323], [5.174, 20.98, 11.326], [2.592, 7.479, 11.327], [5.168, 11.98, 11.331], [2.629, 25.451, 11.33], [5.173, 2.99, 11.334], [-0.0, 17.989, 9.765], [2.602, 22.46, 9.759], [-0.004, 8.985, 9.777], [2.586, 13.478, 9.773], [0.006, 0.009, 9.757], [2.592, 4.489, 9.758], [2.019, 17.977, 9.808], [4.621, 22.48, 9.813], [2.018, 8.983, 9.812], [4.606, 13.487, 9.82], [2.023, -0.008, 9.814], [4.613, 4.493, 9.814], [1.59, 15.23, 9.814], [4.17, 19.733, 9.809], [1.584, 6.236, 9.811], [4.171, 10.734, 9.813], [1.607, 24.21, 9.814], [4.17, 1.747, 9.809], [4.185, 16.238, 9.811], [1.574, 20.721, 9.809], [4.18, 7.234, 9.816], [1.574, 11.73, 9.815], [4.197, 25.221, 9.814], [1.576, 2.74, 9.81], [0.0, 14.979, 8.369], [2.594, 19.473, 8.369], [0.0, 5.992, 8.369], [2.594, 10.486, 8.369], [0.0, 23.967, 8.369], [2.594, 1.498, 8.369], [2.594, 16.477, 8.369], [0.0, 20.971, 8.369], [2.594, 7.49, 8.369], [0.0, 11.984, 8.369], [2.594, 25.465, 8.369], [0.0, 2.996, 8.369], [5.189, 17.976, 6.877], [2.594, 22.47, 6.877], [5.189, 8.988, 6.877], [2.594, 13.482, 6.877], [5.189, 0.001, 6.877], [2.594, 4.494, 6.877], [2.028, 17.976, 6.921], [4.623, 22.47, 6.921], [2.028, 8.988, 6.921], [4.623, 13.482, 6.921], [2.028, 0.001, 6.921], [4.623, 4.495, 6.921], [1.58, 15.239, 6.923], [4.174, 19.732, 6.923], [1.58, 6.251, 6.923], [4.174, 10.745, 6.923], [1.58, 24.226, 6.923], [4.174, 1.757, 6.923], [4.174, 16.219, 6.92], [1.58, 20.713, 6.92], [4.174, 7.231, 6.92], [1.58, 11.725, 6.92], [4.174, 25.206, 6.92], [1.58, 2.737, 6.92], [0.0, 14.981, 5.5], [2.595, 19.475, 5.5], [0.0, 5.993, 5.5], [2.595, 10.487, 5.5], [0.0, 23.968, 5.5], [2.595, 1.499, 5.5], [2.592, 16.478, 5.5], [5.187, 20.972, 5.5], [2.592, 7.49, 5.5], [5.187, 11.984, 5.5], [2.592, 25.466, 5.5], [5.187, 2.997, 5.5], [5.436, 18.36, 15.162], [6.786, 42.833, 14.711], [7.009, 23.632, 14.86], [9.03, 20.507, 14.739], [4.87, 25.602, 14.923], [6.904, 30.489, 14.908], [8.754, 28.386, 14.769], [4.231, 33.386, 14.649], [6.436, 38.029, 14.72], [7.849, 35.633, 14.762], [4.34, 40.448, 14.826], [6.442, 20.819, 14.659], [7.922, 18.186, 14.626], [7.494, 26.148, 14.484], [4.494, 23.019, 14.659], [6.05, 28.14, 15.069], [6.797, 33.187, 14.652], [4.416, 30.854, 14.661], [5.339, 35.613, 15.195], [6.869, 40.426, 15.167], [9.056, 37.923, 14.606], [4.178, 43.004, 14.6], [7.215, 19.589, 16.878], [3.881, 17.138, 16.935], [8.587, 24.502, 16.915], [5.467, 22.017, 16.84], [6.879, 26.834, 16.946], [8.198, 31.898, 16.836], [4.937, 29.525, 16.928], [6.412, 34.28, 16.974], [7.976, 39.153, 16.928], [4.325, 36.858, 16.987], [5.604, 41.702, 16.959], [4.58, 19.66, 17.063], [6.547, 17.084, 16.993], [5.962, 24.481, 17.003], [8.063, 22.009, 16.75], [4.259, 27.026, 16.944], [5.581, 31.954, 16.729], [7.558, 29.326, 16.997], [8.972, 34.368, 16.943], [5.368, 39.172, 16.868], [6.933, 36.789, 16.94], [8.223, 41.72, 16.821], [5.6, 18.379, 19.012], [7.487, 42.891, 19.012], [7.015, 23.282, 19.012], [8.902, 20.83, 19.012], [5.128, 25.733, 19.012], [6.543, 30.635, 19.012], [8.43, 28.184, 19.012], [4.656, 33.086, 19.012], [6.072, 37.989, 19.012], [7.958, 35.538, 19.012], [4.185, 40.44, 19.012], [6.307, 20.83, 19.012], [8.194, 18.379, 19.012], [7.722, 25.733, 19.012], [4.42, 23.282, 19.012], [5.836, 28.184, 19.012], [7.251, 33.086, 19.012], [3.949, 30.635, 19.012], [5.364, 35.538, 19.012], [6.779, 40.44, 19.012], [8.666, 37.989, 19.012], [4.892, 42.891, 19.012], [7.251, 19.605, 21.109], [3.949, 17.154, 21.109], [8.666, 24.507, 21.109], [5.364, 22.056, 21.109], [6.779, 26.958, 21.109], [8.194, 31.861, 21.109], [4.892, 29.41, 21.109], [6.307, 34.312, 21.109], [7.722, 39.214, 21.109], [4.42, 36.763, 21.109], [5.836, 41.666, 21.109], [4.656, 19.605, 21.109], [6.543, 17.154, 21.109], [6.072, 24.507, 21.109], [7.958, 22.056, 21.109], [4.185, 26.958, 21.109], [5.6, 31.861, 21.109], [7.487, 29.41, 21.109], [8.902, 34.312, 21.109], [5.128, 39.214, 21.109], [7.015, 36.763, 21.109], [8.43, 41.665, 21.109]]}, "structure_relaxed_by_DFT": {"cell_angstrom": [[5.189, 0.0, 0.0], [0.0, 26.963, 0.0], [0.0, 0.0, 26.609]], "elements": ["Ta", "Ta", "Ta", "Ta", "Ta", "Ta", "N", "N", "N", "N", "N", "N", "N", "N", "N", "N", "N", "N", "N", "N", "N", "N", "N", "N", "Ta", "Ta", "Ta", "Ta", "Ta", "Ta", "Ta", "Ta", "Ta", "Ta", "Ta", "Ta", "Ta", "Ta", "Ta", "Ta", "Ta", "Ta", "N", "N", "N", "N", "N", "N", "N", "N", "N", "N", "N", "N", "N", "N", "N", "N", "N", "N", "Ta", "Ta", "Ta", "Ta", "Ta", "Ta", "Ta", "Ta", "Ta", "Ta", "Ta", "Ta", "Ta", "Ta", "Ta", "Ta", "Ta", "Ta", "N", "N", "N", "N", "N", "N", "N", "N", "N", "N", "N", "N", "N", "N", "N", "N", "N", "N", "Ta", "Ta", "Ta", "Ta", "Ta", "Ta", "Ta", "Ta", "Ta", "Ta", "Ta", "Ta", "Pd", "Pd", "Pd", "Pd", "Pd", "Pd", "Pd", "Pd", "Pd", "Pd", "Pd", "Cu", "Cu", "Cu", "Cu", "Cu", "Cu", "Cu", "Cu", "Cu", "Cu", "Cu", "Pd", "Pd", "Pd", "Pd", "Pd", "Pd", "Pd", "Pd", "Pd", "Pd", "Pd", "Cu", "Cu", "Cu", "Cu", "Cu", "Cu", "Cu", "Cu", "Cu", "Cu", "Cu", "Pd", "Pd", "Pd", "Pd", "Pd", "Pd", "Pd", "Pd", "Pd", "Pd", "Pd", "Cu", "Cu", "Cu", "Cu", "Cu", "Cu", "Cu", "Cu", "Cu", "Cu", "Cu", "Pd", "Pd", "Pd", "Pd", "Pd", "Pd", "Pd", "Pd", "Pd", "Pd", "Pd", "Cu", "Cu", "Cu", "Cu", "Cu", "Cu", "Cu", "Cu", "Cu", "Cu", "Cu"], "positions_angstrom": [[5.201, 17.996, 12.606], [2.614, 22.427, 12.599], [5.191, 9.012, 12.657], [2.553, 13.458, 12.652], [5.205, 0.046, 12.609], [2.586, 4.492, 12.58], [1.999, 17.982, 12.629], [4.57, 22.5, 12.618], [1.975, 8.969, 12.595], [4.519, 13.483, 12.592], [1.981, -0.02, 12.587], [4.542, 4.483, 12.632], [1.606, 15.18, 12.579], [4.189, 19.706, 12.599], [1.621, 6.196, 12.606], [4.169, 10.694, 12.597], [1.66, 24.138, 12.608], [4.18, 1.72, 12.593], [4.22, 16.283, 12.587], [1.585, 20.751, 12.613], [4.23, 7.296, 12.575], [1.566, 11.749, 12.595], [4.263, 25.294, 12.609], [1.589, 2.797, 12.602], [5.182, 14.979, 11.328], [2.584, 19.472, 11.336], [5.204, 5.98, 11.336], [2.574, 10.483, 11.321], [5.219, 23.976, 11.35], [2.584, 1.5, 11.338], [2.602, 16.48, 11.33], [5.189, 20.98, 11.338], [2.593, 7.482, 11.327], [5.159, 11.986, 11.328], [2.63, 25.448, 11.344], [5.182, 3.004, 11.342], [0.002, 17.983, 9.762], [2.602, 22.466, 9.754], [-0.001, 8.985, 9.769], [2.585, 13.479, 9.765], [0.001, 0.008, 9.754], [2.593, 4.489, 9.749], [2.034, 17.975, 9.807], [4.63, 22.476, 9.81], [2.028, 8.982, 9.809], [4.614, 13.483, 9.808], [2.032, -0.006, 9.81], [4.621, 4.494, 9.807], [1.58, 15.241, 9.811], [4.172, 19.739, 9.81], [1.581, 6.246, 9.808], [4.166, 10.742, 9.81], [1.594, 24.222, 9.811], [4.166, 1.761, 9.808], [4.177, 16.223, 9.808], [1.576, 20.711, 9.807], [4.179, 7.227, 9.814], [1.568, 11.721, 9.808], [4.189, 25.21, 9.811], [1.574, 2.732, 9.805], [0.0, 14.979, 8.369], [2.594, 19.473, 8.369], [0.0, 5.992, 8.369], [2.594, 10.486, 8.369], [0.0, 23.967, 8.369], [2.594, 1.498, 8.369], [2.594, 16.477, 8.369], [0.0, 20.971, 8.369], [2.594, 7.49, 8.369], [0.0, 11.984, 8.369], [2.594, 25.465, 8.369], [0.0, 2.996, 8.369], [5.189, 17.976, 6.877], [2.594, 22.47, 6.877], [5.189, 8.988, 6.877], [2.594, 13.482, 6.877], [5.189, 0.001, 6.877], [2.594, 4.494, 6.877], [2.028, 17.976, 6.921], [4.623, 22.47, 6.921], [2.028, 8.988, 6.921], [4.623, 13.482, 6.921], [2.028, 0.001, 6.921], [4.623, 4.495, 6.921], [1.58, 15.239, 6.923], [4.174, 19.732, 6.923], [1.58, 6.251, 6.923], [4.174, 10.745, 6.923], [1.58, 24.226, 6.923], [4.174, 1.757, 6.923], [4.174, 16.219, 6.92], [1.58, 20.713, 6.92], [4.174, 7.231, 6.92], [1.58, 11.725, 6.92], [4.174, 25.206, 6.92], [1.58, 2.737, 6.92], [0.0, 14.981, 5.5], [2.595, 19.475, 5.5], [0.0, 5.993, 5.5], [2.595, 10.487, 5.5], [0.0, 23.968, 5.5], [2.595, 1.499, 5.5], [2.592, 16.478, 5.5], [5.187, 20.972, 5.5], [2.592, 7.49, 5.5], [5.187, 11.984, 5.5], [2.592, 25.466, 5.5], [5.187, 2.997, 5.5], [5.519, 18.396, 15.047], [6.912, 42.85, 14.594], [6.973, 23.6, 14.793], [9.093, 20.533, 14.636], [4.809, 25.596, 14.794], [6.828, 30.456, 14.796], [8.694, 28.362, 14.663], [4.3, 33.39, 14.524], [6.457, 38.049, 14.639], [7.858, 35.619, 14.652], [4.327, 40.429, 14.746], [6.512, 20.867, 14.586], [7.994, 18.218, 14.547], [7.432, 26.112, 14.373], [4.44, 23.04, 14.591], [5.975, 28.086, 14.976], [6.868, 33.137, 14.604], [4.337, 30.848, 14.603], [5.366, 35.61, 15.105], [6.873, 40.45, 15.081], [9.077, 37.901, 14.541], [4.308, 43.004, 14.548], [7.28, 19.618, 16.775], [3.902, 17.166, 16.808], [8.607, 24.491, 16.81], [5.491, 22.043, 16.732], [6.951, 26.858, 16.818], [8.206, 31.91, 16.701], [4.926, 29.519, 16.806], [6.429, 34.266, 16.863], [7.986, 39.149, 16.807], [4.354, 36.872, 16.868], [5.626, 41.753, 16.81], [4.641, 19.672, 16.941], [6.579, 17.107, 16.867], [5.976, 24.525, 16.882], [8.091, 22.018, 16.625], [4.32, 27.016, 16.826], [5.589, 31.939, 16.63], [7.55, 29.353, 16.878], [8.987, 34.379, 16.808], [5.376, 39.214, 16.784], [6.96, 36.781, 16.822], [8.254, 41.716, 16.726], [5.626, 18.393, 18.872], [7.513, 42.905, 18.872], [7.041, 23.295, 18.872], [8.928, 20.844, 18.872], [5.154, 25.747, 18.872], [6.569, 30.649, 18.872], [8.456, 28.198, 18.872], [4.682, 33.1, 18.872], [6.097, 38.002, 18.872], [7.984, 35.551, 18.872], [4.21, 40.454, 18.872], [6.333, 20.844, 18.872], [8.22, 18.393, 18.872], [7.748, 25.746, 18.872], [4.446, 23.295, 18.872], [5.862, 28.198, 18.872], [7.277, 33.1, 18.872], [3.975, 30.649, 18.872], [5.39, 35.551, 18.872], [6.805, 40.454, 18.872], [8.692, 38.002, 18.872], [4.918, 42.905, 18.872], [7.277, 19.619, 20.969], [3.975, 17.168, 20.969], [8.692, 24.521, 20.969], [5.39, 22.07, 20.969], [6.805, 26.972, 20.969], [8.22, 31.874, 20.969], [4.918, 29.423, 20.969], [6.333, 34.326, 20.969], [7.748, 39.228, 20.969], [4.446, 36.777, 20.969], [5.862, 41.679, 20.969], [4.682, 19.619, 20.969], [6.569, 17.167, 20.969], [6.097, 24.521, 20.969], [7.984, 22.07, 20.969], [4.21, 26.972, 20.969], [5.626, 31.874, 20.969], [7.513, 29.423, 20.969], [8.928, 34.326, 20.969], [5.154, 39.228, 20.969], [7.041, 36.777, 20.969], [8.456, 41.679, 20.969]]}, "run_times": ["search of a film's placings with PET-MAD (196 atoms): 165 s on 16 vCPUs (AMD EPYC).", "r²SCAN+rVV10 relaxation of a slab, 5 runs (88 to 196 atoms): 75 to 1,492 s each on 16 vCPUs (AMD EPYC, Intel Xeon)."]}